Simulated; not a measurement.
{"formula": "Ba2RhPt3In4", "space_group": "P-4m2", "property": "Bader charges", "method": {"name": "r²SCAN, with Bader's analysis of the density", "program": "our DFT code", "known_error": "In our tests on over 100 crystals, our DFT code's and VASP's mean charges of an element differed by 0.01 e in the median, and by about 0.3 e at most, in perchlorates, where our DFT code's match a calculation with all the electrons."}, "notes": ["Sites are numbered by element in the order of the structure's list, and are given only where an element's atoms differ by 0.05 e or more.", "A Bader charge is not an oxidation state: in a salt it's usually smaller, and in an alloy it also counts how the atoms share the space.", "Our own script averages the atoms' charges, and gives any maximum of the density on a bond between two like atoms of a non-metal or metalloid to those atoms.", "Electrons between the atoms, as in an electride, count as an atom's unless the density has a maximum there.", "The values leave out spin–orbit coupling."], "caution": "The crystal's structure or ground state is in some doubt; see the notes after the results.", "structure": {"cell": {"a": 4.704, "c": 10.931}, "sites": [["Ba", "2g", 0, 0.5, 0.2377], ["Rh", "1a", 0, 0, 0], ["Pt", "1b", 0.5, 0.5, 0], ["Pt", "2g", 0, 0.5, 0.6306], ["In", "1c", 0.5, 0.5, 0.5], ["In", "1d", 0, 0, 0.5], ["In", "2g", 0, 0.5, 0.8805]], "relaxed_in": "r²SCAN", "starting_structure": "a calculated one from the Alexandria database"}, "values": {"mean_charges_e": {"Ba": 1.32, "Rh": -0.71, "Pt": -1.27, "In": 0.47}, "charges_of_unlike_sites_e": {"Pt1": -1.09, "Pt2": -1.36, "In1": 0.5, "In2": 0.51, "In3": 0.44}, "mean_basin_volumes_Å3": {"Ba": 25.9, "Rh": 23.1, "Pt": 28.5, "In": 20.4}}, "ground_state": {"method": "r²SCAN", "program": "our DFT code", "energy_above_hull_meV_per_atom": 29, "magnetic_order": "ferromagnetic", "kind_of_order_is_decided_in_this_method": false}, "notes_on_the_results": {"notes": ["The remaining notes are on the crystal's structure and ground state.", "The magnetic order is undecided, since the lowest states are too close to rank with confidence. DFT often gives a metal weak moments that the real one lacks, so this one's may not be real."]}, "run_times": {"this_property": ["Our DFT code, r²SCAN single point with Bader charges (10 atoms, 512 k-points, spin-polarised): 66 s on 16 vCPUs (AMD EPYC)."]}}